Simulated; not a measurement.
{"formula": "Sc2ZrRh3", "space_group": "Cmmm", "property": "orbital make-up of the electronic states", "method": {"name": "r²SCAN, with Löwdin's projections of the states", "program": "our DFT code", "known_error": "In our tests on 61 crystals, our DFT code and VASP agreed within 0.05 eV on a centre and 1 point on a share nine times in ten, but another choice of orbitals often changes a share by 10 to 60% of itself, and typically moves a centre by 0.1 eV, or by 0.3 for an early metal's d and 0.7 for a metal's p."}, "notes": ["Our DFT code projects the states on free atoms' orbitals, made orthogonal by Löwdin's method, and our own script averages over energy, so counts and shares are approximate.", "A shell's centre is the mean energy of the middle 80% of its filled states, over all its element's atoms, and its marks are the means around their 10% and 90% points. Its count includes its share of the bonds, so a formally empty shell has one too.", "Energies are from the Fermi level, and states are counted down to −12 eV, or −17 for Sc 3d and Zr 4d. A shell may have gaps between its marks, so its centre is a mean and needn't be a level. Weight in a distant band can pull a mark far out, and the centre too.", "Densities of states are of both spins, and are converged to about 5%, except beside narrow peaks and in dips. Those at the Fermi level are averaged over about 0.1 eV, so beside a steep edge they take in its tail.", "The rest of the states lies in shells that aren't named, such as most elements' outer s, or in no orbital, as between the atoms. Most metals' empty p shells aren't projected on, so their neighbours' counts and shares take in part of that weight.", "The d shell of Sc is wide enough to take in part of the neighbours' states, so its weight in the filled states and at the Fermi level can be too high."], "structure": {"cell": {"a": 4.587, "b": 13.765, "c": 3.23}, "sites": [["Sc", "4i", 0, 0.3311, 0], ["Zr", "2a", 0, 0, 0], ["Rh", "2c", 0.5, 0, 0.5], ["Rh", "4j", 0, 0.1646, 0.5]], "relaxed_in": "r²SCAN", "starting_structure": "a calculated one from the Alexandria database"}, "values": {"filled_shells": {"Sc 3d": {"electrons_per_atom": 1.7, "centre_eV": -2.84, "lower_mark_eV": -4.4, "upper_mark_eV": -0.8}, "Zr 4d": {"electrons_per_atom": 2.9, "centre_eV": -3.25, "lower_mark_eV": -4.7, "upper_mark_eV": -0.8}, "Rh 4d": {"electrons_per_atom": 8.4, "centre_eV": -3.17, "lower_mark_eV": -4.4, "upper_mark_eV": -1.9}}, "states_at_the_fermi_level_per_eV_per_atom": 0.71, "mean_states_per_eV_per_atom_in_ranges_from_the_fermi_level": {"−1.5 to 0 eV": 0.38, "−0.3 to 0 eV": 0.5, "0 to 0.3 eV": 0.8, "0 to 1.5 eV": 1.08}, "shares_at_the_fermi_level_percent": {"Rh 4d": 42, "Sc 3d": 23, "Zr 4d": 19, "the rest": 16}, "states_at_the_fermi_level_per_eV_per_atom_of_its_element": {"Sc 3d": 0.48, "Zr 4d": 0.79, "Rh 4d": 0.6}}, "ground_state": {"method": "r²SCAN", "program": "our DFT code", "energy_above_hull_meV_per_atom": 21, "magnetic_order": "none"}, "notes_on_the_results": {"notes": ["Within 1.5 eV of the Fermi level the density of states, per eV and atom and averaged over about 0.1 eV, is highest (1.54) at +1.35 eV. Within 1.5 eV of the Fermi level it is lowest (0.24) at −0.70 eV."]}, "run_times": {"this_property": ["Our DFT code, r²SCAN single point with density of states (6 atoms, 704 k-points, 4,500-point k-mesh for the density of states): 21 s on 16 vCPUs (AMD EPYC)."]}}